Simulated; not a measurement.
{"formula": "Y4PdAl3", "space_group": "P4/mmm", "property": "relaxed structure and formation energy", "method": {"name": "r²SCAN", "program": "dft", "known_error": "On alloys and other crystals with few anions or none in our tests, it missed measured formation enthalpies by 0.05 eV per atom and volumes by 1.5% on average. Its competing phases and elements may have used any of our builds. Put on one zero, their energies agreed within 0.13 meV per atom in nine of ten, but about one magnetic run in fifty ended in another state."}, "notes": ["A learned potential took the relaxation's first steps, and DFT finished it. No distortion of lower symmetry was looked for, except any that an order of spins or orbitals brings, so the crystal may be unstable against one.", "The hull is built from a list of measured and predicted phases of these elements, in the same method. Most of those were relaxed by a learned potential and then loosely by DFT, which in a few left the potential's cell as it was.", "In our tests the cohesive energies of 22 transition metals missed by 0.4 eV per atom on average, and a compound carries its elements' errors in proportion.", "The states at the Fermi level are averaged over about 0.1 eV.", "A label such as Y1 counts that element's sites, in the structure's order.", "The formation energy is relative to hcp Y (ferromagnetic in r²SCAN, unlike the real metal; the moments lower that metal by about 40 meV per Y atom), fcc Pd (ferromagnetic in r²SCAN, unlike the real metal; the moments lower that metal by about 10 meV per Pd atom) and fcc Al.", "Our list of phases has no other structure of this formula, so none was compared."], "values": {"formation_energy_eV_per_atom": -0.551, "energy_above_hull_meV_per_atom": 42, "cohesive_energy_eV_per_atom": 4.47, "band_gap_eV": 0.0, "states_at_fermi_level_per_eV_per_atom": 0.34, "unenhanced_sommerfeld_coefficient_mJ_per_K2_per_mol_of_atoms": 0.8, "density_g_per_cm3": 4.92, "volume_Å3_per_atom": 22.93, "magnetic_order": "none", "dimensions_of_bonding": 3, "is_polar": false, "nearest_neighbours_Å": {"Y–Pd": 3.04, "Y–Al": 3.11}, "neighbours": {"Y1": "4 Pd at 3.04 Å, 4 Al at 3.13 Å and 6 Y (1 at 3.37, 4 at 3.58 and 1 at 3.65 Å)", "Y2": "8 Al (4 at 3.11 and 4 at 3.12 Å) and 6 Y (4 at 3.58 and 2 at 3.65 Å)", "Pd": "8 Y at 3.04 Å, 2 Al at 3.53 Å and 4 Pd at 3.58 Å", "Al1": "8 Y at 3.12 Å", "Al2": "8 Y (4 at 3.11 and 4 at 3.13 Å)"}, "shortest_distances_of_other_pairs_Å": {"Al–Al": 3.58}, "lowest_mixture_of_other_formulas": [{"formula": "Y3Al2", "space_group": "I4/mcm", "share_of_atoms": 0.625, "formation_energy_eV_per_atom": -0.4, "structure_is_by_analogy": true}, {"formula": "YPdAl", "space_group": "Pnma", "share_of_atoms": 0.375, "formation_energy_eV_per_atom": -0.916, "structure_is_from": "the Materials Project"}], "energy_above_that_mixture_meV_per_atom": 42}, "structure": {"cell": {"a": 3.578, "c": 14.332}, "sites": [["Y", "2g", 0, 0, 0.1176], ["Y", "2g", 0, 0, 0.3726], ["Pd", "1c", 0.5, 0.5, 0], ["Al", "1d", 0.5, 0.5, 0.5], ["Al", "2h", 0.5, 0.5, 0.2461]], "relaxed_in": "r²SCAN", "before_relaxation": {"source": "a calculated one from the Alexandria database", "space_group": "P4/mmm", "cell": {"a": 3.576, "c": 14.446}, "sites": [["Y", "2g", 0, 0, 0.1182], ["Y", "2g", 0, 0, 0.3727], ["Pd", "1c", 0.5, 0.5, 0], ["Al", "1d", 0.5, 0.5, 0.5], ["Al", "2h", 0.5, 0.5, 0.2464]]}}, "notes_on_the_results": {"notes": ["The relaxed crystal is itself among the listed phases, one from Alexandria.", "No lower state came from starting with parallel spins."]}, "run_times": {"relaxation_and_ground_state": ["The learned potential PET-MAD, first guess at the structure, which DFT may not use (8 atoms): 12 s on 4 vCPUs (AMD EPYC).", "r²SCAN single point, 5 runs (8 atoms): from 8 s (196 k-points, light settings) to 16 s (484 k-points) on 4 vCPUs (AMD EPYC), summing to 62 s.", "r²SCAN relaxation (8 atoms, 256 k-points, 4 steps): 18 s on 4 vCPUs (AMD EPYC).", "r²SCAN single point with band energies (8 atoms, 256 k-points, bands at 141 k-points): 9 s on 16 vCPUs (AMD EPYC).", "Together these used 8.5 vCPU-minutes."]}}